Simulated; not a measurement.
{"formula": "YP5O14", "space_group": "C2/c", "property": "Bader charges", "method": {"name": "r²SCAN, with Bader's analysis of the density", "program": "our DFT code", "known_error": "In our tests on over 100 crystals, our DFT code's and VASP's mean charges of an element differed by 0.01 e in the median, and by about 0.3 e at most, in perchlorates, where our DFT code's match a calculation with all the electrons."}, "notes": ["Sites are numbered by element in the order of the structure's list, and are given only where an element's atoms differ by 0.05 e or more.", "A Bader charge is not an oxidation state: in a salt it's usually smaller, and in an alloy it also counts how the atoms share the space.", "Our own script averages the atoms' charges, and gives any maximum of the density on a bond between two like atoms of a non-metal or metalloid to those atoms.", "The remaining notes are on the crystal's structure and ground state.", "The gap in r²SCAN is typically 20 to 30% too narrow, by our tests."], "values": {"mean_charges_e": {"Y": 2.44, "P": 3.88, "O": -1.56}, "charges_of_unlike_sites_e": {"O1": -1.54, "O2": -1.54, "O3": -1.55, "O4": -1.59, "O5": -1.52, "O6": -1.59, "O7": -1.53, "O8": -1.54, "O9": -1.53, "O10": -1.53, "O11": -1.59, "O12": -1.6, "O13": -1.6, "O14": -1.59}, "mean_basin_volumes_Å3": {"Y": 11.9, "P": 2.9, "O": 16.3}}, "structure": {"cell": {"a": 12.919, "b": 12.791, "c": 12.467, "beta": 91.43}, "sites": [["Y", "4e", 0, 0.0201, 0.25], ["Y", "4e", 0, 0.4684, 0.25], ["P", "8f", 0.0239, 0.3486, 0.5336], ["P", "8f", 0.146, 0.034, 0.9996], ["P", "8f", 0.1488, 0.1683, 0.6029], ["P", "8f", 0.1779, 0.2483, 0.2605], ["P", "8f", 0.1823, 0.3632, 0.8906], ["O", "8f", 0.0239, 0.3983, 0.4273], ["O", "8f", 0.0602, 0.4028, 0.6327], ["O", "8f", 0.0769, 0.0655, 0.087], ["O", "8f", 0.0855, 0.2393, 0.5223], ["O", "8f", 0.0899, 0.1287, 0.693], ["O", "8f", 0.0918, 0.3019, 0.9437], ["O", "8f", 0.113, 0.038, 0.8863], ["O", "8f", 0.1161, 0.1549, 0.2844], ["O", "8f", 0.1291, 0.3491, 0.2322], ["O", "8f", 0.1527, 0.4516, 0.8219], ["O", "8f", 0.1935, 0.0822, 0.5273], ["O", "8f", 0.2419, 0.2731, 0.8348], ["O", "8f", 0.2441, 0.2375, 0.636], ["O", "8f", 0.2496, 0.3966, 0.9916]], "relaxed_in": "r²SCAN", "starting_structure": "a calculated one from the Materials Project"}, "ground_state": {"method": "r²SCAN", "program": "our DFT code", "energy_above_hull_meV_per_atom": 0, "magnetic_order": "none"}, "run_times": {"this_property": ["Our DFT code, r²SCAN single point with Bader charges (80 atoms, 36 k-points): 66 s on 16 vCPUs (AMD EPYC)."]}}